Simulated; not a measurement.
{"formula": "Mn2Co5SiB2", "space_group": "P4/mbm", "property": "magnetic moments under pressure", "method": {"name": "r²SCAN, from cells of slightly less and more volume with the shape and atoms relaxed, at 0 K", "program": "dft", "known_error": "In our tests of r²SCAN on three strongly magnetic metals, the net moment's fall with pressure was within 12% of the measured one in two of them, but three times too small in YFe₂, and in 29 crystals whose d ln m/d ln V was 1 or more, another meta-GGA found no magnetic order in half, and typically differed by a factor of two in the rest."}, "notes": ["The remaining notes are on the crystal's structure and ground state.", "r²SCAN puts the magnetic metals Cr, Fe and Co too low in energy beside many of their compounds, so one that has been made can seem unstable, most of all where that element is among its competing phases.", "r²SCAN can give a metal moments that are too large, or that the real one lacks, and can choose the wrong order."], "values": {"log_moment_slope_with_log_volume": 0.64, "hydrostatic_bulk_modulus_GPa": 234}, "structure": {"cell": {"a": 8.423, "c": 2.777}, "sites": [["Mn", "4g", 0.176, 0.676, 0], ["Co", "2c", 0, 0.5, 0.5], ["Co", "8j", 0.0681, 0.2127, 0.5], ["Si", "2a", 0, 0, 0], ["B", "4g", 0.3758, 0.8758, 0]], "relaxed_in": "r²SCAN", "starting_structure": "a calculated one from the Alexandria database"}, "ground_state": {"method": "r²SCAN", "program": "dft", "energy_above_hull_meV_per_atom": 14, "magnetic_order": "ferromagnetic"}, "notes_on_the_results": {"notes": ["With 2% less and more volume (steps of 0.02 in ln V), and the shape and atoms relaxed, in the same magnetic order, the pressure changes by +4.92 and −4.45 GPa, which is a bulk modulus of 234 GPa. Each 1% of volume changes a by 0.34% and c by 0.33%.", "The integral of the spin density's size, which is 1.18 μB per atom, changes by −1.20% when squeezed and by +1.35% when stretched, so d ln m/d ln V is 0.64. The net moment changes by −0.093 and +0.114 μB per formula unit."]}, "run_times": {"this_property": ["r²SCAN relaxation in a fixed cell, 5 runs (20 atoms, 450 k-points, spin-polarised): from 32 s to 1.7 min (both of those: 3 steps) on 16 vCPUs (Intel Xeon), summing to 4.1 min."]}}